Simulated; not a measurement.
{"formula": "CdBeS2", "space_group": "Pmc2_1", "property": "infrared spectrum", "method": {"name": "r²SCAN, from the harmonic vibrations at Γ and the Born charges", "program": "dft", "known_error": "In our tests of r²SCAN on 200 measured infrared and Raman lines of 41 crystals, half of the frequencies were within 1.6% and nine in ten within 7%, soft ones worst, but no intensity was compared with a measurement."}, "notes": ["By symmetry, the optical modes are 4A2, seen in Raman spectra alone; and 7A1 + 3B1 + 7B2, seen in both Raman and infrared spectra.", "Only a few kinds of bond are examined in naming a mode's motion, so it may also stretch others.", "The lines are at their harmonic, transverse frequencies. Stability away from Γ wasn't calculated. Intensities are areas, averaged over directions and for a mole of the formula as it's written. A relative one has the largest as 100, and is null where symmetry forbids the line. Brackets give the direction of the field that is absorbed. Only the main shares of the kinetic energy are given.", "The remaining notes are on the crystal's structure and ground state.", "The gap in r²SCAN is typically 20 to 30% too narrow, by our tests."], "structure": {"cell": {"a": 3.695, "b": 6.698, "c": 6.224}, "sites": [["Cd", "2a", 0, 0.1755, 0], ["Be", "2b", 0.5, 0.3453, 0.4942], ["S", "2a", 0, 0.193, 0.4058], ["S", "2b", 0.5, 0.3787, 0.8335]], "relaxed_in": "r²SCAN", "starting_structure": "a calculated one from the Alexandria database"}, "values": {"infrared_active_lines": 17, "strongest_line_cm-1": 398, "its_intensity_km_per_mol": 570, "total_intensity_km_per_mol": 1906, "highest_polar_longitudinal_frequency_cm-1": 610, "lines": [{"frequency_cm-1": 54, "symmetry": "A2", "relative_intensity": null, "raman_active": true, "kinetic_energy": "Cd 87%"}, {"frequency_cm-1": 67, "symmetry": "A1 (∥ c)", "relative_intensity": 0, "raman_active": true, "kinetic_energy": "Cd 79%, S 19%"}, {"frequency_cm-1": 92, "symmetry": "B2 (∥ b)", "relative_intensity": 0, "raman_active": true, "kinetic_energy": "Cd 86%"}, {"frequency_cm-1": 114, "symmetry": "B1 (∥ a)", "relative_intensity": 4, "raman_active": true, "kinetic_energy": "S 55%, Cd 30%, Be 16%"}, {"frequency_cm-1": 133, "symmetry": "A2", "relative_intensity": null, "raman_active": true, "kinetic_energy": "S 84%, Be 16%"}, {"frequency_cm-1": 159, "symmetry": "A1 (∥ c)", "relative_intensity": 10, "raman_active": true, "kinetic_energy": "S 56%, Cd 30%"}, {"frequency_cm-1": 195, "symmetry": "B2 (∥ b)", "relative_intensity": 17, "raman_active": true, "kinetic_energy": "S 58%, Cd 34%"}, {"frequency_cm-1": 253, "symmetry": "A1 (∥ c)", "relative_intensity": 2, "raman_active": true, "kinetic_energy": "S 71%, Cd 25%"}, {"frequency_cm-1": 254, "symmetry": "A2", "relative_intensity": null, "raman_active": true, "kinetic_energy": "S 87%"}, {"frequency_cm-1": 265, "symmetry": "B1 (∥ a)", "relative_intensity": 10, "raman_active": true, "kinetic_energy": "S 90%"}, {"frequency_cm-1": 279, "symmetry": "B2 (∥ b)", "relative_intensity": 4, "raman_active": true, "kinetic_energy": "S 82%, Cd 16%"}, {"frequency_cm-1": 294, "symmetry": "A1 (∥ c)", "relative_intensity": 5, "raman_active": true, "kinetic_energy": "S 94%"}, {"frequency_cm-1": 313, "symmetry": "B2 (∥ b)", "relative_intensity": 1, "raman_active": true, "kinetic_energy": "S 97%"}, {"frequency_cm-1": 327, "symmetry": "A1 (∥ c)", "relative_intensity": 8, "raman_active": true, "kinetic_energy": "S 96%"}, {"frequency_cm-1": 344, "symmetry": "B2 (∥ b)", "relative_intensity": 3, "raman_active": true, "kinetic_energy": "S 97%"}, {"frequency_cm-1": 398, "symmetry": "B1 (∥ a)", "relative_intensity": 100, "raman_active": true, "kinetic_energy": "Be 79%, S 21%", "motion": "stretches Be–S"}, {"frequency_cm-1": 406, "symmetry": "A2", "relative_intensity": null, "raman_active": true, "kinetic_energy": "Be 84%, S 16%", "motion": "stretches Be–S"}, {"frequency_cm-1": 505, "symmetry": "A1 (∥ c)", "relative_intensity": 19, "raman_active": true, "kinetic_energy": "Be 84%, S 16%", "motion": "stretches Be–S"}, {"frequency_cm-1": 512, "symmetry": "B2 (∥ b)", "relative_intensity": 18, "raman_active": true, "kinetic_energy": "Be 91%", "motion": "stretches Be–S"}, {"frequency_cm-1": 519, "symmetry": "A1 (∥ c)", "relative_intensity": 75, "raman_active": true, "kinetic_energy": "Be 86%", "motion": "stretches Be–S"}, {"frequency_cm-1": 570, "symmetry": "B2 (∥ b)", "relative_intensity": 58, "raman_active": true, "kinetic_energy": "Be 90%", "motion": "stretches Be–S"}]}, "ground_state": {"method": "r²SCAN", "program": "dft", "energy_above_hull_meV_per_atom": 63, "magnetic_order": "none"}, "notes_on_the_results": {"notes": ["The Born charges, as means over directions and each element's atoms, are 2.11 for Cd, 1.82 for Be and −1.96 for S."]}, "run_times": {"this_property": ["r²SCAN DFPT Γ-point phonons, permittivity and Born charges with their ground state (8 atoms, 90 k-points, further k-points of its own for the field's response): 23 s on 16 vCPUs (Intel Xeon)."]}}